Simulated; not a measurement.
{"formula": "Na2PaNp2Se6", "space_group": "C2/m", "property": "effective masses", "method": {"name": "r²SCAN+rVV10 without spin–orbit coupling or phonons, as the bare bands' conductivity masses, averaged over each edge's carriers at 300 K", "program": "The DFT code and BoltzTraP2 26.3.1"}, "notes": ["A carrier's mass is the harmonic mean over directions.", "The distance to the next band is the least at one k-point, among the states within 0.1 eV of the edge.", "The moments are held in their order, which a real crystal may have lost at 300 K. Another order, even of nearly the same energy, can halve or double a heavy mass.", "Values are capped at 50 mₑ. A heavier mass is only rough, and the interpolation's noise can make it far too light.", "In reality an actinide's 5f bands are much changed by spin–orbit coupling and by correlation, which are left out, so the figures for any edge that is made of them are only a rough guide.", "The remaining notes are on the crystal's structure and ground state.", "Few compounds of Pa have been made, so a missing competing phase is likelier than usual.", "A partly filled 5f shell has several states in r²SCAN, and a calculation can end in one that is up to 0.1 eV per atom above the lowest, with another gap and another ranking of the magnetic orders.", "The ground state's moments on protactinium and neptunium are the spins alone, without the orbital moments that spin–orbit coupling brings. The real moments on protactinium and neptunium, and their order, may be quite different, or they may vanish.", "r²SCAN puts the filled 5f levels of protactinium and neptunium too high and the empty ones too low, so the real gap may be much wider than r²SCAN's.", "With spin–orbit coupling a gap in r²SCAN+rVV10 is usually too narrow, so it needn't be nearer the real one than the gap without.", "r²SCAN+rVV10 can choose the wrong magnetic order, or give one to a crystal that really has none."], "caution": "Some of these results are doubtful; see the notes after them.", "values": {"electron_mass_mₑ": 1.5, "electron_masses_by_direction_mₑ": {"along b": 1.4, "at 15° from [10−1]": 1.5, "at 14° from [101]": 1.5}, "electron_density_of_states_mass_mₑ": 2.4, "effective_density_of_conduction_states_at_300_K_per_cm3": 9.6e+19, "distance_to_the_next_conduction_band_of_its_spin_eV": 0.01, "hole_mass_mₑ": "over 50", "hole_masses_by_direction_mₑ": {"along a": "over 50", "along b": "over 50", "normal to the ab plane": "over 50"}, "hole_density_of_states_mass_mₑ": 15, "effective_density_of_valence_states_at_300_K_per_cm3": 1.5e+21, "distance_to_the_next_valence_band_of_its_spin_eV": 0.7}, "structure": {"cell": {"a": 7.348, "b": 12.65, "c": 7.212, "beta": 109.8}, "sites": [["Na", "4g", 0, 0.1688, 0], ["Pa", "2c", 0, 0, 0.5], ["Np", "4h", 0, 0.3347, 0.5], ["Se", "4i", 0.2449, 0, 0.2649], ["Se", "8j", 0.2403, 0.1643, 0.7338]], "relaxed_in": "r²SCAN+rVV10", "starting_structure": "a calculated one from the Alexandria database"}, "ground_state": {"method": "r²SCAN+rVV10", "program": "dft", "energy_above_hull_meV_per_atom": 38, "magnetic_order": "antiferromagnetic", "kind_of_order_is_decided_in_this_method": false}, "notes_on_the_results": {"notes": ["Holes: 72 mₑ along a, 130 along b and 4000 normal to the ab plane, with a harmonic mean of 140. Their density-of-states mass, with all bands and valleys, is 15.5 mₑ. At the edge's own wavevector, the next band of its spin lies 0.70 eV lower. Among the states within 0.1 eV of the edge, that vertical distance is no smaller.", "The gap of these bands, 0.75 eV, is well under HSE06's, 2.05, so their edges may be other states than the real ones, or have other shapes.", "The magnetic cell is twice as large as the crystal's primitive cell. That folds the bands, so the next band can be the same one, brought from another wavevector.", "The remaining notes are on the crystal's structure and ground state.", "The magnetic order is undecided, since the lowest states are too close to rank with confidence.", "The ground state's band edges weren't searched for again with spin–orbit coupling, so its gap with that may be too wide."], "on_the_method": {"known_error": "We have no test on magnets or on bands as narrow as its holes', whose masses depend strongly on the functional, and whose real carriers often hop as small polarons."}}, "run_times": {"this_property": ["r²SCAN+rVV10 single point with band energies, 5 runs (22 atoms, 75 k-points, spin-polarised): from 23 min to 50 min (both of those: bands at 320 k-points) on 16 vCPUs, summing to 3.0 h.", "BoltzTraP2, band interpolation and Boltzmann transport (22 atoms, 22 bands, 481 irreducible k-points): 10 s on 4 vCPUs (Intel Xeon).", "Together these used 48 vCPU-hours."]}}